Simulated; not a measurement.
{"material": "amorphous SiO₂/largely crystalline HfO₂ with an oxide layer of 75% P and 25% Ga", "family": "dipole layers between amorphous silica and largely crystalline hafnia", "design": {"dopant": "P", "codopant": "Ga", "share": 25}, "added_cations_1e14_per_cm2": {"Ga": 1.81, "P": 5.44}, "method": "Learned potentials made this structure. NEP89 quenched the two films, and PET-MAD relaxed them, and then, with every mass set to 25 u, melted the middle of the stack at 5000 K, held it at 3200 K for 4.5 ps, cooled it to 1400 K in 9 ps and then to 100 K, and relaxed it. r²SCAN at 500 eV (PAW, Γ point, dipole correction) then relaxed it for up to 12 steps, towards 0.12 eV/Å. Atoms tagged 0 stayed where the potentials put them, and those tagged 2 moved as one body. The undoped stacks' and crystalline oxides' values were calculated beforehand in the DFT code, with the same PAW files. A threshold shift is the vacuum step of a blank, which is the same stack with a layer of HfO₂, less this stack's. In trials with P alone, no chain of bonds joined the silica to the hafnia in 3 of 16 cells. The shift of such a cell is that of two separate faces with the oxide between them, and not of a bonded gate stack.", "check_against_measurements": "This method missed its check: for six elements, differences between mean shifts were 0.32 V off, where 0.25 was allowed and predicting no change gives 0.44. That supports a large change's direction, and not its size. The other quantities are unchecked. No measured shift was compared for Ga. No measured shift was compared for P.", "limits": "There is no silicon channel, gate metal or fixed charge, and the layer was put at the interface by hand. The potentials have no explicit long-range electrostatics. PET-MAD's energies favour large dipoles more than r²SCAN's do, so it probably exaggerates differences between layers. The slab's free faces can set its gap. The melt's height is fixed by an assumed volume for each oxide, which the added thickness mostly repeats.", "note": "This is one small glass. Its step scatters from glass to glass by 0.6 to 1.2 V, depending on the layer, so only the mean of many is a prediction. A state's shares are as the DFT code divides it among the atoms, and another division would give other shares.", "zero_of_the_shifts": "The blank only adds HfO₂ to HfO₂, which should shift nothing, yet its vacuum step lies 0.26 ± 0.05 V from that of the stack with no layer, for an unknown cause. So the zero of these shifts is unsure by about that much, and those from the blank were mostly more negative than the measured ones.", "threshold_shift_of_all_cells_V": {"mean": -0.287, "standard_error": 0.1, "cells": 124, "mean_from_the_stack_with_no_layer": -0.021}, "r2SCAN": {"vacuum_step_hafnia_less_silica_eV": 0.191, "slab_gap_eV": 3.51, "highest_filled_state_shares": {"Si": 0.0, "O": 0.95, "Hf": 0.05, "P": 0.0, "Ga": 0.0}, "lowest_empty_state_shares": {"Si": 0.41, "O": 0.58, "Hf": 0.0, "P": 0.0, "Ga": 0.0}, "threshold_shift_V": -1.153, "largest_force_left_eV_per_angstrom": 0.063, "dopants": {"Ga": {"effective_coordination_number": 3.92, "oxygen_bond_angstrom": 1.869, "share_of_its_oxygens_on_Si": 0.0, "share_of_its_oxygens_on_Hf": 0.75}, "P": {"effective_coordination_number": 3.9, "oxygen_bond_angstrom": 1.534, "share_of_its_oxygens_on_Si": 0.32, "share_of_its_oxygens_on_Hf": 0.36}}, "Si_O_Si_bridges": 43, "oxygens_on_one_Si": 10, "O_O_bonds": 0}, "structure_from_the_learned_potentials": {"cell_angstrom": [10.5, 10.5, 30.0], "elements": "Si O Si O O Si Si O Si O O O O Si O Si O O O O Si O Si O O Si Si Si O O O O Si O O Si O O O Si O O O Si O Si O O O O O O O Si Si O O O O O O O Si Si Si O Si O O Si O O Hf Hf Hf Hf Hf O O O Hf Hf O Hf Hf O O O O O O Hf O O O O O O Hf Hf O Hf O O O O O O Hf O O O Hf O Hf O Hf Hf O O O O O Hf O Hf O O O O O Hf Hf O Hf Hf O O O O O O O O O P O O O O P O O O Ga O O O O O O P O Ga O P O P O P", "tags": "11110010100100000000010111100001010100101010001010110011000111111111001122212222211122112112121211111212111212122212112122121212122112212111212211111111111111111111111111", "positions_angstrom": [[7.774, 5.072, 9.117], [5.496, 3.826, 12.708], [2.209, 1.41, 13.798], [0.603, 1.511, 13.942], [0.617, 8.298, 5.833], [5.634, 7.336, 8.513], [5.945, 5.012, 11.649], [6.863, 6.361, 8.963], [9.968, 0.313, 14.096], [8.092, 10.269, 7.909], [0.619, 5.64, 5.968], [4.902, 8.083, 9.737], [3.835, 1.949, 5.342], [0.667, 4.243, 6.798], [4.625, 6.351, 7.687], [8.202, 0.136, 6.314], [4.425, 3.103, 7.584], [7.179, 9.641, 5.502], [0.771, 4.534, 8.397], [8.822, 2.155, 8.543], [4.677, 1.736, 8.422], [7.001, 4.466, 10.487], [8.435, 2.931, 7.176], [2.412, 9.262, 9.666], [6.127, 6.368, 15.186], [2.924, 6.076, 11.409], [4.074, 1.157, 11.405], [1.352, 7.004, 6.428], [7.817, 1.752, 6.192], [5.42, 7.312, 5.341], [9.778, 3.491, 6.476], [10.171, 8.946, 10.303], [3.579, 0.453, 5.985], [7.588, 2.435, 13.206], [2.006, 3.444, 6.366], [3.678, 8.773, 10.526], [9.753, 10.49, 5.834], [1.272, 7.04, 8.062], [3.141, 7.655, 11.531], [5.799, 8.831, 5.907], [4.17, 10.054, 11.348], [2.869, 7.014, 5.88], [2.827, 1.679, 12.321], [7.788, 0.97, 8.957], [6.238, 1.427, 8.746], [0.658, 9.84, 6.33], [6.724, 6.08, 12.605], [2.009, 0.063, 5.776], [9.35, 5.691, 9.35], [0.725, 9.852, 7.939], [8.213, 0.432, 10.425], [9.534, 10.401, 12.6], [3.978, 0.544, 7.563], [3.627, 3.347, 6.188], [9.558, 6.768, 14.865], [0.472, 0.646, 10.344], [5.976, 8.555, 7.5], [4.214, 4.76, 5.589], [7.401, 4.099, 7.699], [10.046, 7.309, 16.306], [8.365, 7.682, 14.139], [4.0, 1.81, 9.925], [7.326, 6.356, 14.119], [0.556, 5.916, 9.143], [9.637, 10.386, 11.0], [4.423, 5.437, 11.091], [0.896, 9.766, 9.516], [8.613, 5.426, 14.683], [4.566, 9.791, 5.424], [4.319, 6.324, 6.084], [2.974, 2.42, 14.841], [1.603, 5.865, 10.432], [6.905, 4.333, 23.127], [9.492, 2.58, 24.226], [4.242, 9.582, 24.218], [2.746, 4.339, 19.452], [9.494, 9.58, 24.223], [8.345, 0.833, 24.651], [5.496, 6.081, 22.643], [2.774, 6.082, 22.838], [1.658, 4.333, 23.13], [5.453, 6.011, 20.497], [4.016, 2.696, 19.073], [8.47, 3.739, 18.247], [9.491, 6.079, 24.225], [5.536, 4.336, 24.602], [9.378, 4.968, 19.428], [1.444, 4.473, 20.952], [0.285, 7.835, 24.592], [1.369, 7.737, 21.062], [7.1, 2.646, 19.315], [1.658, 7.833, 23.122], [4.158, 7.828, 20.269], [8.344, 4.333, 24.654], [4.151, 4.407, 20.88], [0.285, 4.328, 24.6], [0.12, 9.619, 14.923], [1.644, 0.487, 20.485], [3.12, 7.633, 18.58], [2.964, 0.959, 19.05], [4.251, 0.775, 20.594], [6.907, 7.828, 23.124], [4.661, 7.633, 17.234], [2.771, 2.585, 22.842], [6.788, 9.482, 19.017], [4.193, 5.639, 18.66], [6.618, 6.503, 18.81], [0.247, 2.575, 22.644], [5.47, 2.707, 20.56], [8.026, 6.079, 22.832], [6.647, 7.82, 21.038], [5.492, 2.591, 22.642], [6.908, 0.833, 23.124], [2.771, 9.584, 22.83], [0.397, 9.396, 20.459], [5.534, 0.834, 24.591], [7.919, 0.728, 19.324], [5.317, 9.562, 20.502], [8.345, 7.826, 24.651], [1.343, 8.87, 18.605], [8.021, 2.584, 22.837], [3.095, 7.836, 24.649], [7.633, 1.427, 17.221], [4.242, 2.584, 24.228], [4.061, 9.791, 18.45], [1.656, 0.832, 23.124], [4.463, 9.195, 15.067], [3.095, 0.831, 24.649], [1.713, 6.104, 18.931], [0.244, 9.584, 22.638], [5.536, 7.833, 24.595], [0.284, 9.089, 16.843], [5.59, 5.682, 16.991], [3.094, 4.336, 24.659], [4.243, 6.083, 24.228], [0.232, 6.058, 20.418], [5.494, 9.578, 22.635], [9.181, 10.279, 20.38], [9.508, 7.717, 19.826], [6.631, 4.436, 21.014], [0.251, 6.078, 22.645], [6.679, 0.796, 20.965], [0.285, 0.828, 24.598], [8.018, 9.58, 22.842], [2.553, 10.332, 14.092], [7.95, 0.229, 16.346], [6.712, 9.892, 16.071], [0.832, 0.79, 17.394], [7.19, 4.598, 17.107], [8.632, 0.682, 15.024], [1.987, 6.388, 14.219], [10.138, 3.142, 16.998], [1.595, 2.719, 18.581], [4.542, 3.849, 16.253], [5.092, 9.424, 16.846], [2.498, 5.623, 12.947], [8.932, 9.889, 17.233], [5.467, 2.159, 14.599], [4.285, 1.296, 16.649], [5.477, 1.457, 12.197], [0.453, 6.53, 13.98], [6.139, 2.477, 13.175], [2.546, 7.889, 13.981], [7.735, 7.822, 19.485], [9.69, 1.952, 19.001], [4.326, 2.464, 15.692], [2.438, 5.857, 15.502], [0.302, 2.132, 17.93], [2.302, 8.916, 16.243], [2.981, 9.085, 14.889]]}, "structure_after_r2SCAN": {"cell_angstrom": [10.5, 10.5, 30.0], "elements": "Si O Si O O Si Si O Si O O O O Si O Si O O O O Si O Si O O Si Si Si O O O O Si O O Si O O O Si O O O Si O Si O O O O O O O Si Si O O O O O O O Si Si Si O Si O O Si O O Hf Hf Hf Hf Hf O O O Hf Hf O Hf Hf O O O O O O Hf O O O O O O Hf Hf O Hf O O O O O O Hf O O O Hf O Hf O Hf Hf O O O O O Hf O Hf O O O O O Hf Hf O Hf Hf O O O O O O O O O P O O O O P O O O Ga O O O O O O P O Ga O P O P O P", "tags": "11110010100100000000010111100001010100101010001010110011000111111111001122212222211122112112121211111212111212122212112122121212122112212111212211111111111111111111111111", "positions_angstrom": [[7.765, 5.062, 9.1], [5.488, 3.79, 12.674], [2.131, 1.278, 13.666], [0.526, 1.276, 13.756], [0.617, 8.298, 5.833], [5.634, 7.336, 8.513], [5.906, 4.928, 11.553], [6.863, 6.361, 8.963], [9.967, 0.026, 13.947], [8.092, 10.269, 7.909], [0.619, 5.64, 5.968], [4.94, 8.094, 9.733], [3.835, 1.949, 5.342], [0.667, 4.243, 6.798], [4.625, 6.351, 7.687], [8.202, 0.136, 6.314], [4.425, 3.103, 7.584], [7.179, 9.641, 5.502], [0.771, 4.534, 8.397], [8.822, 2.155, 8.543], [4.677, 1.736, 8.422], [6.977, 4.38, 10.409], [8.435, 2.931, 7.176], [2.404, 9.16, 9.643], [6.164, 6.149, 15.022], [2.929, 5.986, 11.331], [4.037, 1.12, 11.344], [1.352, 7.004, 6.428], [7.817, 1.752, 6.192], [5.42, 7.312, 5.341], [9.778, 3.491, 6.476], [10.133, 8.819, 10.168], [3.579, 0.453, 5.985], [7.515, 2.337, 13.242], [2.006, 3.444, 6.366], [3.683, 8.721, 10.509], [9.753, 10.49, 5.834], [1.272, 7.04, 8.062], [3.201, 7.552, 11.469], [5.799, 8.831, 5.907], [4.134, 10.018, 11.314], [2.869, 7.014, 5.88], [2.774, 1.63, 12.219], [7.788, 0.97, 8.957], [6.238, 1.427, 8.746], [0.658, 9.84, 6.33], [6.667, 6.061, 12.422], [2.009, 0.063, 5.776], [9.332, 5.686, 9.322], [0.725, 9.852, 7.939], [8.203, 0.376, 10.396], [9.471, 10.094, 12.487], [3.978, 0.544, 7.563], [3.627, 3.347, 6.188], [9.55, 6.614, 14.616], [0.458, 0.511, 10.361], [5.976, 8.555, 7.5], [4.214, 4.76, 5.589], [7.401, 4.099, 7.699], [10.04, 7.054, 16.083], [8.338, 7.566, 13.981], [3.952, 1.794, 9.88], [7.32, 6.235, 13.928], [0.531, 5.916, 9.133], [9.597, 10.226, 10.916], [4.392, 5.308, 10.955], [0.897, 9.67, 9.496], [8.623, 5.274, 14.361], [4.566, 9.791, 5.424], [4.319, 6.324, 6.084], [2.799, 2.341, 14.714], [1.568, 5.85, 10.412], [7.035, 3.903, 22.827], [9.622, 2.15, 23.926], [4.372, 9.152, 23.918], [2.865, 3.926, 19.196], [9.624, 9.15, 23.923], [8.475, 0.403, 24.351], [5.626, 5.651, 22.342], [2.904, 5.652, 22.538], [1.788, 3.903, 22.83], [5.569, 5.598, 20.23], [4.144, 2.32, 18.8], [8.541, 3.343, 17.943], [9.621, 5.649, 23.925], [5.666, 3.906, 24.302], [9.47, 4.578, 19.095], [1.54, 4.041, 20.661], [0.415, 7.405, 24.292], [1.516, 7.299, 20.74], [7.234, 2.249, 19.075], [1.788, 7.403, 22.822], [4.274, 7.445, 20.013], [8.474, 3.903, 24.354], [4.266, 3.989, 20.63], [0.415, 3.898, 24.299], [0.172, 9.34, 14.721], [1.778, 0.06, 20.122], [3.16, 7.206, 18.391], [3.114, 0.587, 18.701], [4.376, 0.383, 20.277], [7.037, 7.398, 22.823], [4.632, 7.205, 16.963], [2.901, 2.155, 22.542], [6.895, 9.055, 18.715], [4.302, 5.263, 18.46], [6.73, 6.116, 18.498], [0.377, 2.145, 22.344], [5.584, 2.302, 20.279], [8.156, 5.649, 22.532], [6.78, 7.396, 20.738], [5.622, 2.161, 22.342], [7.038, 0.403, 22.824], [2.901, 9.153, 22.53], [0.532, 8.991, 20.202], [5.664, 0.404, 24.29], [8.032, 0.319, 19.039], [5.432, 9.166, 20.215], [8.475, 7.396, 24.351], [1.426, 8.442, 18.335], [8.151, 2.154, 22.537], [3.225, 7.406, 24.349], [7.555, 1.07, 16.972], [4.372, 2.154, 23.928], [4.21, 9.41, 18.163], [1.786, 0.402, 22.824], [4.504, 8.964, 14.839], [3.225, 0.401, 24.349], [1.8, 5.66, 18.651], [0.374, 9.154, 22.338], [5.666, 7.403, 24.295], [0.34, 8.803, 16.654], [5.674, 5.323, 16.791], [3.224, 3.906, 24.359], [4.373, 5.653, 23.928], [0.33, 5.628, 20.131], [5.624, 9.148, 22.335], [9.321, 9.863, 20.042], [9.628, 7.305, 19.56], [6.756, 4.043, 20.705], [0.381, 5.648, 22.345], [6.807, 0.352, 20.673], [0.415, 0.398, 24.298], [8.148, 9.15, 22.541], [2.627, 10.241, 13.935], [7.947, -0.116, 16.126], [6.776, 9.469, 15.826], [0.904, 0.423, 17.107], [7.215, 4.142, 16.793], [8.62, 0.375, 14.825], [1.931, 6.312, 14.062], [10.225, 2.755, 16.69], [1.694, 2.347, 18.274], [4.412, 3.673, 16.114], [5.203, 8.91, 16.613], [2.536, 5.509, 12.855], [8.977, 9.624, 17.028], [5.278, 1.999, 14.449], [4.059, 1.114, 16.461], [5.468, 1.452, 12.048], [0.424, 6.449, 13.686], [6.074, 2.405, 13.126], [2.49, 7.799, 13.8], [7.86, 7.418, 19.194], [9.774, 1.58, 18.698], [4.148, 2.302, 15.553], [2.277, 5.8, 15.38], [0.395, 1.771, 17.643], [2.356, 8.814, 16.058], [3.013, 8.963, 14.71]]}, "run_times": ["melt and quench of 2 cells with the learned potential PET-MAD, 64 runs (170 atoms): 2,056 to 5,456 s each on 4 vCPUs (AMD EPYC, Intel Xeon).", "r²SCAN relaxation, 127 runs (170 atoms): 117 to 1,226 s each on 16 vCPUs (AMD EPYC, Intel Xeon).", "HSE06 single point, 4 runs (170 atoms): 515 to 1,251 s each on 16 vCPUs (AMD EPYC, Intel Xeon)."]}